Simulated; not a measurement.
{"property": "core-level binding energies and their shifts (XPS)", "surface": "hydroxylated α-Al₂O₃(0001), with 15.3 bridging OH per nm²", "species": "What this step leaves on the surface.", "step": "First ligand exchange, on hydroxylated α-Al₂O₃(0001), with 15.3 bridging OH per nm²: AlMe₃ monomer binds at O–H and loses Me as CH₄", "equation": "O–H* + AlMe₃ → O–AlMe₂* + CH₄", "notation": "A star marks what is bound to the surface. Me is methyl. AlMe₃ arrives as a monomer. Such compounds can form dimers or chains, and the energies leave out what it takes to part those.", "molecules": ["AlMe₃, trimethylaluminium (TMA)", "CH₄, methane"], "structure_from": "r²SCAN+rVV10 in our DFT code relaxed it, after a search with a learned potential. In that functional the step's energy is -2.67 eV, where a negative one is downhill. That doesn't show that the step occurs, and the product may have lower forms.", "series": ["Core levels after a step on several surfaces: AlMe₃ monomer binds at X–H and loses Me as CH₄, changing the surface", "Core levels after a step on hydroxylated α-Al₂O₃(0001), with 15.3 bridging OH per nm²: MMe₃ binds at O–H and loses Me as CH₄, changing the central atom M", "Core levels after a step on hydroxylated α-Al₂O₃(0001), with 15.3 bridging OH per nm²: AlL₃ binds at O–H and loses L as HL, changing the ligand L", "Core levels after a step on hydroxylated α-Al₂O₃(0001), with 15.3 bridging OH per nm²: a precursor of Al binds at O–H and loses Me as CH₄, changing the rest of the precursor", "Core levels after a step on hydroxylated α-Al₂O₃(0001), with 15.3 bridging OH per nm²: AlMe₃ monomer loses one Me after another, the first as it arrives from the gas, changing the number of ligands already lost"], "slab": "The slab was cut from the bulk crystal, with 4 Al–O₃–Al layers, of which the lowest is held. Each outer Al was replaced by three H. Its back is bare and relaxed. Here its cell has 50 Al, 84 O, 26 H and 2 C in all, on 1.37 nm², which makes 0.73 of the added species per nm².", "definition": "A binding energy is the energy that takes one electron out of that atom's core shell, with the other electrons relaxed and the nuclei held, as in the main line of an X-ray photoelectron spectrum (XPS). It counts from the clean face's vacuum level, with the substrate's own lines held where they are on the clean face, as spectra are aligned in practice. A measured spectrum counts from the sample's Fermi level, and so lies several eV lower, so it's the distances between the lines here, the substrate's included, that compare with one. A shift is this line less the other, so that a positive one is a higher binding energy. Its initial-state part is the change in the depth of the shell's Kohn–Sham level without a hole, and its final-state part is the rest, which is negative where the hole is better screened. Satellites, multiplets and vibrations are left out.", "method": "Plane-wave PAW DFT in VASP 6.6.1, in r²SCAN, HSE06 and PBEsol, all on that one structure, with a cutoff of 450 eV, real-space projectors, Gaussian smearing of 0.05 eV, the Γ point, and the Coulomb kernel cut off across the vacuum. The PAW files are Al_GW, O, H and C. Each energy is the difference of two self-consistent total energies, with and without the hole (ΔSCF). The hole is spherical and has no spin, and the rest of the core is frozen. The runs have no spin. The electron leaves the slab. Our own classical correction turns the thin slab, with a hole in every cell, into a thick solid with one hole. It treats the hole as a charge in a layered dielectric (after Komsa and Pasquarello, Phys. Rev. Lett. 110, 095505, 2013), whose permittivity is the slab's own answer to a field in r²SCAN. With a hole the bands' fillings are held, with few or no empty bands, so VASP's warnings of too few bands and of their order are expected. The energy is minimised until a step gains under 3 meV, or for at most 16 steps (twice, if those still gain over 30), in PBEsol from the ground state's orbitals, and then in each other functional from the last one's. That aims at the state which grows out of the ground state, though where the hole pulls an empty level down, electrons can drift into it. Charges are Bader's, from critic2, and count the hole's own. They're only a rough guide to a shift, since a hole makes its atom's basin swell, and the border between two atoms of one element moves easily. So a species' gain of Bader electrons overstates what the hole draws from the slab, most of all where its atom is bonded to the surface. A bond here is a distance within about 0.4 Å of the sum of two covalent radii. For H that is 0.3 Å, so a line's fragment may be named without an H that bridges to the surface.", "scale": "The calculation gives only differences, so each functional is made to match one measured line of each element, which no shift depends on: Al 2p3/2 at 72.7 eV from the Fermi level in aluminium (as given by Preobrajenski et al., 2021), with HSE06 made to match r²SCAN on AlCl3 gas instead; C 1s at 290.84 eV in CH4 gas (as given by Wang and Chong, 2025); O 1s at 539.9 eV in H2O gas (as given by Ozaki et al., 2016). ", "known_errors": "Our lab check was on OH, water and small molecules on oxides, half of them on TiO₂. r²SCAN missed 14 measured shifts between two lines of one element in one sample by 0.30 eV on average, or 11% of their mean size (HSE06 by 0.31 eV and PBEsol by 0.29 eV), and by 1.1 at most, and had the right sign in 14 of the 14 of 0.2 eV or more. It missed 4 distances between lines of unlike elements by 0.34 eV on average, or 0.16% (HSE06 by 0.26 eV and PBEsol by 0.53 eV), and by 0.5 at most. That met our own marks. It had no case like this one, with such a species on this sort of substrate, so these values' errors may be larger. The scale of Al is set in a metallic crystal, and carries over to other materials less well. On such scales r²SCAN's binding energies of gases were off from measurements by -0.1 to +0.1 eV for Sn, -1.2 to -0.3 eV for Ti, -1.1 to -0.3 eV for Cr, +0.3 to +0.4 eV for Fe and +0.2 to +0.9 eV for Co (at most 0.3%), and no other element was tested. A distance between such a line and another element's has that error too, and shifts between like compounds should be surer. On the molecules by which we chose the PAW files, r²SCAN's shifts differed on average from those of all-electron PySCF, whose whole core relaxes, by 0.15 eV for Al (6%; 6 molecules; 0.09 eV in the final-state part alone), 0.05 eV for C (1%; 10 molecules; 0.03 eV in the final-state part alone) and 0.03 eV for O (2%; 8 molecules; 0.05 eV in the final-state part alone). In tests on a few insulators and semiconductors, a line moved by 0.03 eV on average and 0.16 at most with the holes twice as far apart, at the same coverage (21 holes, in PBEsol); by 0.03 eV on average and 0.10 at most with a thicker slab (9 holes, in PBEsol); by 0.01 eV on average and 0.08 at most with a finer k-mesh (15 holes, in PBEsol); by 0.03 eV on average and 0.13 at most with a cutoff of 600 eV and exact projectors (9 holes, in r²SCAN). Between our thin slabs of one compound, the distance of the substrate's own lines from each other varies by up to about 0.4 eV (0.7 in SrTiO₃). No shift of a surface species from a free molecule was checked against measurements, and such a one also has the error of the face's vacuum level. The lines are for this coverage, and include the field of the species in the other cells. In three PBEsol tests outside metals, a quarter of the coverage moved a line by 0.14 to 0.37 eV, or 14 to 27% of the species' change to the vacuum level. A line also depends on its structure: bonds 0.02 Å shorter moved one molecule's Hf 4f by 0.22 eV.", "substrate": {"about": "Its own lines are of a hole on one atom near the clean slab's middle, which is only 4 Å under its outermost atoms, moved by their initial-state shifts to the mean of that element's atoms there.", "binding_energy_eV": {"Al 2p3/2": {"r²SCAN": 77.52, "HSE06": 77.42, "PBEsol": 77.28}, "O 1s": {"r²SCAN": 534.24, "HSE06": 534.16, "PBEsol": 534.34}}, "standard_deviation_of_those_atoms'_levels_in_r²SCAN_eV": {"Al": 0.13, "O": 0.04}, "electronic_permittivity_in_the_slab's_middle_in_r²SCAN": 3.1, "change_of_the_vacuum_level_from_the_clean_face's_in_r²SCAN_eV": 0.69}, "lines": [{"line": "Al 2p3/2", "atom": "Al1", "which_is": "Al in C2H6Al, bonded to 2 C, and to 2 O of the surface", "atoms_like_it_with_itself": 1, "bond_lengths_ang": {"C": [1.98, 2.01], "surface O": [1.76, 1.91]}, "height_over_the_clean_face's_outermost_heavy_atom_ang": 1.5, "binding_energy_eV": {"r²SCAN": 77.27, "HSE06": 77.2, "PBEsol": 77.17}, "shifts": [{"from": "the substrate's own line", "eV": {"r²SCAN": -0.25, "HSE06": -0.21, "PBEsol": -0.11}, "initial-state_part_in_r²SCAN_eV": -0.47, "final-state_part_in_r²SCAN_eV": 0.22}, {"from": "free AlMe3's Al bonded to 3 C", "eV": {"r²SCAN": -2.07, "HSE06": -2.1, "PBEsol": -2.15}, "initial-state_part_in_r²SCAN_eV": -1.06, "final-state_part_in_r²SCAN_eV": -1.01}], "in_r²SCAN": {"bader_charge_without_and_with_the_hole_e": [2.37, 2.58], "species'_gain_of_bader_electrons_with_the_hole": 0.26, "correction_for_the_hole's_images_already_included_eV": 2.42}}, {"line": "C 1s", "atom": "C2", "which_is": "C in C2H6Al, bonded to 3 H and Al", "atoms_like_it_with_itself": 2, "bond_lengths_ang": {"H": [1.09, 1.09, 1.1], "Al": [1.98]}, "height_over_the_clean_face's_outermost_heavy_atom_ang": 2.6, "binding_energy_eV": {"r²SCAN": 287.47, "HSE06": 287.49, "PBEsol": 287.57}, "shifts": [{"from": "free AlMe3's C bonded to 3 H and Al", "eV": {"r²SCAN": -1.98, "HSE06": -1.99, "PBEsol": -1.97}, "initial-state_part_in_r²SCAN_eV": -1.1, "final-state_part_in_r²SCAN_eV": -0.88}], "in_r²SCAN": {"bader_charge_without_and_with_the_hole_e": [-0.69, -1.36], "species'_gain_of_bader_electrons_with_the_hole": 0.1, "range_of_the_like_atoms'_initial-state_shifts_from_this_one_eV": [0.0, 0.16], "correction_for_the_hole's_images_already_included_eV": 2.55}}, {"line": "O 1s", "atom": "O3", "which_is": "surface O bonded to H and 2 Al, and to Al of the species", "atoms_like_it_with_itself": 1, "bond_lengths_ang": {"H": [0.97], "Al": [1.89, 2.21], "species Al": [1.91]}, "hydrogen_bonds": ["donated to O, 2.05 Å from the H"], "height_over_the_clean_face's_outermost_heavy_atom_ang": 0.2, "binding_energy_eV": {"r²SCAN": 536.73, "HSE06": 536.64, "PBEsol": 536.67}, "shifts": [{"from": "the substrate's own line", "eV": {"r²SCAN": 2.49, "HSE06": 2.49, "PBEsol": 2.33}, "initial-state_part_in_r²SCAN_eV": 1.85, "final-state_part_in_r²SCAN_eV": 0.64}], "in_r²SCAN": {"bader_charge_without_and_with_the_hole_e": [-1.54, -0.94], "correction_for_the_hole's_images_already_included_eV": 2.25}}, {"line": "O 1s", "atom": "O4", "which_is": "surface O bonded to 2 Al, and to Al of the species", "atoms_like_it_with_itself": 1, "bond_lengths_ang": {"Al": [1.8, 1.9], "species Al": [1.76]}, "hydrogen_bonds": ["accepted from O, 2.15 Å from the H"], "height_over_the_clean_face's_outermost_heavy_atom_ang": 0.0, "binding_energy_eV": {"r²SCAN": 534.13, "HSE06": 534.04, "PBEsol": 534.24}, "shifts": [{"from": "the substrate's own line", "eV": {"r²SCAN": -0.11, "HSE06": -0.11, "PBEsol": -0.11}, "initial-state_part_in_r²SCAN_eV": -0.41, "final-state_part_in_r²SCAN_eV": 0.3}], "in_r²SCAN": {"bader_charge_without_and_with_the_hole_e": [-1.65, -0.93], "correction_for_the_hole's_images_already_included_eV": 2.24}}], "agreement_of_the_functionals": {"shifts_whose_sign_they_agree_on": 5, "shifts_whose_sign_they_disagree_on": 0, "their_mean_span": "0.08 eV, or 6% of the shifts' mean size"}, "clean_face's_top_atoms'_binding_energies_in_r²SCAN_eV": ["O bonded to H and 2 Al, 0.0 Å deep: 535.89", "Al bonded to 6 O, 0.9 Å deep: 77.47", "Al bonded to 6 O, 1.2 Å deep: 77.80", "O bonded to 4 Al, 2.2 Å deep: 534.48"], "structure": {"about": "In Å, with z along the outward normal. The atoms with lines are numbered, and the rest of the species and the slab's nearest atoms follow.", "cell_ang": [[12.576, 0.0, 0.0], [-6.288, 10.891, 0.0], [0.0, 0.0, 21.0]], "atoms": ["Al1 0.00 0.00 0.00", "C2 1.40 0.79 1.16", "O3 -0.93 1.15 -1.21", "O4 0.45 -0.91 -1.44", "H 2.42 0.70 0.79", "H 1.37 0.31 2.14", "H 1.21 1.85 1.36", "C -1.41 -0.76 1.21", "H -2.43 -0.37 1.07", "H -1.49 -1.85 1.22", "H -1.13 -0.48 2.23", "H -1.70 1.68 -0.96", "Al 0.90 -2.41 -2.31", "Al 0.09 2.23 -2.37", "Al -0.87 -0.45 -2.74", "H -1.93 -1.24 -0.62", "H 1.79 1.97 -0.64", "H 2.45 -0.14 -1.47", "H -3.41 1.36 -1.44", "O -2.08 -1.32 -1.57", "O -0.46 -2.01 -3.62", "O 1.62 1.77 -1.56", "O -0.36 3.74 -1.47", "O 0.29 0.77 -3.59", "O 3.36 -0.47 -1.49", "O 2.02 -1.50 -3.61", "O -0.22 -3.59 -1.47", "O 2.43 -2.90 -1.47", "O -1.36 2.66 -3.57", "H 2.67 -2.51 -0.62", "O -2.92 3.25 -1.45", "O -2.44 0.07 -3.60", "H 0.16 -3.86 -0.63", "O -4.04 0.63 -1.45", "H -4.34 -2.28 -0.64"]}, "run_times": ["the ground state of a slab in VASP, in PBEsol and then r²SCAN and then HSE06, with its answer to a field (162 atoms): 1,429 s on 16 vCPUs (AMD EPYC).", "a core hole of a slab in VASP, in PBEsol and then r²SCAN and then HSE06, 4 runs (162 atoms): 791 to 1,122 s each on 16 vCPUs (AMD EPYC, Intel Xeon)."]}